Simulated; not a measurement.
{"formula": "Si7C", "space_group": "P-43m", "property": "surface energy and work function", "of": {"face": "(1 0 0)", "terminations": ["2 Si, with SiC at 1.16 Å beneath it as cut", "2 Si, with 2 Si at 1.42 Å and SiC at 2.59 Å beneath it as cut"]}, "method": {"name": "r²SCAN on a slab", "program": "dft", "known_error": "In our r²SCAN tests, work functions were 0.2 eV too low on average and up to 0.7 (37 faces of 16 crystals), and five elements' mean surface energies within 21% of measurement; compounds' are untested."}, "notes": ["The surface stress is rough: in our test on one face of a metal, it went from 0.8 to 1.9 N/m with the mesh and the thickness.", "The cut breaks 15.0 Si–Si (2.32 Å) bonds per nm², for the two new faces together.", "The slab's two sides differ, so its energy and stress are their means, and any pair of numbers is in the order of the terminations.", "The slab is bare and stoichiometric. A learned potential (PET-OMat) chose its cut and starting positions, from which r²SCAN relaxed it, with its middle held. A reconstruction may have been missed, and no other thickness was tried."], "caution": "Some of these results are doubtful; see the notes after them.", "values": {"mean_surface_energy_J_per_m2": 1.44, "work_function_eV": null, "mean_tensile_surface_stress_averaged_over_directions_N_per_m": 2.0, "outer_atoms_move_out_from_slab_middle_A": [{"Si": {"least": -0.56, "greatest": 0.12}}, {"Si": {"least": -0.57, "greatest": 0.13}}]}, "structure": {"cell": {"a": 5.172}, "sites": [["Si", "3c", 0, 0.5, 0.5], ["Si", "4e", 0.2249, 0.2249, 0.2249], ["C", "1a", 0, 0, 0]], "relaxed_in": "r²SCAN", "starting_structure": "an ordered model of a disordered alloy, made by putting other elements into a structure from the Materials Project or the Crystallography Open Database and relaxing it with the learned potential PET-OMat", "slab": {"atoms": 24, "thickness_A": 15.5, "surface_cell": {"a": 5.17, "b": 5.17, "gamma": 90.0}}}, "ground_state": {"method": "r²SCAN", "program": "dft", "energy_above_hull_meV_per_atom": 261, "magnetic_order": "none"}, "notes_on_the_results": {"notes": ["The crystal has next to no gap, but the slab has one of 0.28 eV, and its Fermi level is taken at the middle of that. So its levels are unreliable, and aren't given as values.", "Relaxing forms new Si–Si bonds of 2.43 Å in place of severed ones.", "It moves Si atoms by up to 1.1 Å, so the values are of a face that has rearranged, and may no longer end as it was cut.", "Another cut of this face gives 1.34 J/m²."]}, "run_times": {"this_property": ["The learned potential PET-OMat, first guess at the structure, which DFT may not use (8 atoms): 11 s on 4 vCPUs (AMD EPYC).", "The learned potential PET-OMat, screening and relaxations of candidate slabs, 4 runs (at most 112 atoms): from 61 s (1 face) to 4.6 min (9 faces) on 16 vCPUs, summing to 7.9 min.", "r²SCAN relaxation in a fixed cell, 6 runs (cell with vacuum): from 17 s (24 atoms, 35 k-points, 7 steps) to 2.0 min (80 atoms, 14 k-points, 8 steps) on 16 vCPUs (AMD EPYC), summing to 5.2 min.", "r²SCAN single point, 9 runs: from 19 s (16 atoms, 858 k-points) to 98 s (80 atoms, 33 k-points, cell with vacuum) on 16 vCPUs (AMD EPYC), summing to 6.3 min.", "r²SCAN single point, 3 runs (8 atoms): from 14 s (1,573 k-points) to 39 s (1,595 k-points) on 4 vCPUs (AMD EPYC), summing to 90 s.", "r²SCAN single point with band energies, 4 runs (cell with vacuum): from 46 s (24 atoms, 121 k-points, bands at 38 k-points) to 77 s (48 atoms, 48 k-points, bands at 14 k-points) on 16 vCPUs (AMD EPYC), summing to 4.3 min.", "Together these used 6.5 vCPU-hours.", "These runs were for 6 cuts of its faces together."]}}